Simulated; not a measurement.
{"formula": "Nb4VB6", "space_group": "Cmmm", "property": "orbital make-up of the electronic states", "method": {"name": "r²SCAN, with Löwdin's projections of the states", "program": "our DFT code", "known_error": "In our tests on 61 crystals, our DFT code and VASP agreed within 0.05 eV on a centre and 1 point on a share nine times in ten, but another choice of orbitals often changes a share by 10 to 60% of itself, and typically moves a centre by 0.1 eV, or by 0.3 for an early metal's d and 0.7 for a metal's p."}, "notes": ["Our DFT code projects the states on free atoms' orbitals, made orthogonal by Löwdin's method, and our own script averages over energy, so counts and shares are approximate.", "A shell's centre is the mean energy of the middle 80% of its filled states, over all its element's atoms, and its marks are the means around their 10% and 90% points. Its count includes its share of the bonds, so a formally empty shell has one too.", "Energies are from the Fermi level, and states are counted down to −17 eV. A shell may have gaps between its marks, so its centre is a mean and needn't be a level. Weight in a distant band can pull a mark far out, and the centre too.", "Densities of states are of both spins, and are converged to about 5%, except beside narrow peaks and in dips. Those at the Fermi level are averaged over about 0.1 eV, so beside a steep edge they take in its tail.", "The rest of the states lies in shells that aren't named, such as most elements' outer s, or in no orbital, as between the atoms. Most metals' empty p shells aren't projected on, so their neighbours' counts and shares take in part of that weight."], "caution": "The crystal's structure or ground state is in some doubt; see the notes after the results.", "values": {"filled_shells": {"Nb 4d": {"electrons_per_atom": 4.1, "centre_eV": -3.25, "lower_mark_eV": -7.3, "upper_mark_eV": -1.0}, "V 3d": {"electrons_per_atom": 3.8, "centre_eV": -2.83, "lower_mark_eV": -6.9, "upper_mark_eV": -0.5}, "B 2p": {"electrons_per_atom": 2.5, "centre_eV": -4.92, "lower_mark_eV": -9.3, "upper_mark_eV": -2.3}}, "states_at_the_fermi_level_per_eV_per_atom": 0.32, "mean_states_per_eV_per_atom_in_ranges_from_the_fermi_level": {"−1.5 to 0 eV": 0.25, "−0.3 to 0 eV": 0.29, "0 to 0.3 eV": 0.35, "0 to 1.5 eV": 0.46}, "shares_at_the_fermi_level_percent": {"Nb 4d": 55, "V 3d": 33, "B 2p": 10, "the rest": 2}, "states_at_the_fermi_level_per_eV_per_atom_of_its_element": {"Nb 4d": 0.49, "V 3d": 1.17, "B 2p": 0.061}}, "structure": {"cell": {"a": 3.122, "b": 22.594, "c": 3.263}, "sites": [["Nb", "4i", 0, 0.388, 0], ["Nb", "4j", 0, 0.1933, 0.5], ["V", "2a", 0, 0, 0], ["B", "4i", 0, 0.2726, 0], ["B", "4j", 0, 0.0783, 0.5], ["B", "4j", 0, 0.4622, 0.5]], "relaxed_in": "r²SCAN", "starting_structure": "a calculated one from the Open Quantum Materials Database"}, "ground_state": {"method": "r²SCAN", "program": "our DFT code", "energy_above_hull_meV_per_atom": 56, "magnetic_order": "ferromagnetic", "kind_of_order_is_decided_in_this_method": false}, "notes_on_the_results": {"notes": ["Within 1.5 eV of the Fermi level the density of states, per eV and atom and averaged over about 0.1 eV, is highest (0.55) at +0.85 eV. Within 1.5 eV of the Fermi level it is lowest (0.15) at −0.60 eV.", "The remaining notes are on the crystal's structure and ground state.", "DFT often gives a metal weak moments that the real one lacks, so this one's may not be real."]}, "run_times": {"this_property": ["Our DFT code, r²SCAN single point with density of states, 3 runs (11 atoms, 8,820-point k-mesh for the density of states, spin-polarised): from 1.8 min (11×11×11 k-mesh) to 3.5 min (4,624 k-points) on 16 vCPUs (AMD EPYC), summing to 7.6 min."]}}